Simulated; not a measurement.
{"material": "amorphous SiO₂/largely crystalline HfO₂ with an oxide layer of 75% Sr and 25% Sn", "family": "dipole layers between amorphous silica and largely crystalline hafnia", "design": {"dopant": "Sr", "codopant": "Sn", "share": 25}, "added_cations_1e14_per_cm2": {"Sn": 1.81, "Sr": 5.44}, "method": "Learned potentials made this structure. NEP89 quenched the two films, and PET-MAD relaxed them, and then, with every mass set to 25 u, melted the middle of the stack at 5000 K, held it at 3200 K for 4.5 ps, cooled it to 1400 K in 9 ps and then to 100 K, and relaxed it. r²SCAN at 500 eV (PAW, Γ point, dipole correction) then relaxed it for up to 12 steps, towards 0.12 eV/Å. Atoms tagged 0 stayed where the potentials put them, and those tagged 2 moved as one body. The undoped stacks' and crystalline oxides' values were calculated beforehand in the DFT code, with the same PAW files. A threshold shift is the vacuum step of a blank, which is the same stack with a layer of HfO₂, less this stack's.", "check_against_measurements": "This method missed its check: for six elements, differences between mean shifts were 0.32 V off, where 0.25 was allowed and predicting no change gives 0.44. That supports a large change's direction, and not its size. The other quantities are unchecked. No measured shift was compared for Sn. Measured with Sr alone, in other stacks: the most negative of five caps of unknown dose (Kirsch et al., Applied Physics Letters, 2008), whose shifts were 0.25 to 0.6 V in size (Sivasubramani et al., VLSI Symposium 2007).", "limits": "There is no silicon channel, gate metal or fixed charge, and the layer was put at the interface by hand. The potentials have no explicit long-range electrostatics. PET-MAD's energies favour large dipoles more than r²SCAN's do, so it probably exaggerates differences between layers. The slab's free faces can set its gap. The melt's height is fixed by an assumed volume for each oxide, which the added thickness mostly repeats.", "note": "This is one small glass. Its step scatters from glass to glass by 0.6 to 1.2 V, depending on the layer, so only the mean of many is a prediction. A state's shares are as the DFT code divides it among the atoms, and another division would give other shares.", "zero_of_the_shifts": "The blank only adds HfO₂ to HfO₂, which should shift nothing, yet its vacuum step lies 0.26 ± 0.05 V from that of the stack with no layer, for an unknown cause. So the zero of these shifts is unsure by about that much, and those from the blank were mostly more negative than the measured ones.", "threshold_shift_of_all_cells_V": {"mean": -0.89, "standard_error": 0.088, "cells": 121, "mean_from_the_stack_with_no_layer": -0.623}, "r2SCAN": {"vacuum_step_hafnia_less_silica_eV": -0.144, "slab_gap_eV": 3.505, "highest_filled_state_shares": {"O": 0.95, "Si": 0.0, "Hf": 0.05, "Sr": 0.0, "Sn": 0.0}, "lowest_empty_state_shares": {"O": 0.58, "Si": 0.03, "Hf": 0.09, "Sr": 0.05, "Sn": 0.25}, "threshold_shift_V": -1.405, "largest_force_left_eV_per_angstrom": 0.118, "dopants": {"Sn": {"effective_coordination_number": 4.83, "oxygen_bond_angstrom": 2.026, "share_of_its_oxygens_on_Si": 0.3, "share_of_its_oxygens_on_Hf": 0.7}, "Sr": {"effective_coordination_number": 5.27, "oxygen_bond_angstrom": 2.541, "share_of_its_oxygens_on_Si": 0.21, "share_of_its_oxygens_on_Hf": 0.79}}, "Si_O_Si_bridges": 44, "oxygens_on_one_Si": 8, "O_O_bonds": 0}, "structure_from_the_learned_potentials": {"cell_angstrom": [10.5, 10.5, 29.0], "elements": "O O Si O O O O O O O Si O O O Si Si O O Si Si O O Si Si O O Si O Si Si O Si Si Si Si Si O Si Si O Si O Si O O O O O Si O O O O O O Si O O O O O O O Si O O Si O O O O O Hf O O Hf O O O O O Hf Hf Hf O Hf O O O O Hf O O O Hf O O Hf Hf O O O O O O O Hf O O O Hf Hf Hf O O O O O O O O Hf O O O Hf Hf Hf O Hf O Hf O O Hf O O O O Hf Hf Hf O O Sr Sr O O O O Sr O Sr Sr Sr Sn Sn O O O O O", "tags": "010111010010110100001001011111000111000000000101000011110111110111111000211212212211112222212211112211211212211121122121221121121222211211221221111111111111111111", "positions_angstrom": [[8.918, 8.432, 8.345], [2.98, 0.518, 12.346], [9.775, 1.052, 7.111], [6.78, 9.744, 10.554], [9.295, 9.034, 10.895], [5.098, 1.046, 11.016], [4.837, 8.443, 7.943], [0.964, 8.383, 12.107], [6.283, 1.078, 8.559], [0.777, 1.049, 6.524], [6.307, 8.841, 11.917], [5.702, 6.305, 5.514], [0.661, 0.34, 10.917], [4.759, 6.37, 9.868], [7.134, 6.383, 6.387], [2.831, 1.521, 13.642], [3.78, 4.45, 5.26], [2.109, 9.531, 5.399], [1.842, 8.138, 6.24], [5.511, 2.351, 7.913], [6.935, 9.34, 13.264], [2.535, 3.349, 7.213], [4.111, 5.93, 5.91], [8.443, 3.358, 10.379], [6.579, 3.515, 7.69], [9.986, 10.377, 13.149], [0.302, 1.574, 9.956], [6.504, 6.666, 16.851], [10.461, 9.685, 11.804], [9.355, 7.861, 9.775], [4.159, 5.885, 7.534], [8.142, 3.76, 7.412], [2.794, 3.078, 8.782], [3.926, 4.414, 13.562], [3.602, 5.498, 10.638], [1.003, 6.92, 11.261], [8.94, 2.442, 6.812], [2.239, 0.499, 6.097], [9.228, 8.556, 6.754], [8.087, 7.658, 5.985], [5.133, 6.892, 8.377], [8.111, 5.044, 6.387], [3.501, 2.99, 5.949], [4.367, 2.756, 8.982], [4.866, 2.257, 6.439], [9.953, 2.769, 10.667], [2.849, 6.98, 5.591], [7.606, 4.473, 11.275], [3.508, 9.333, 8.272], [3.264, 0.193, 7.378], [6.653, 6.576, 7.929], [2.259, 8.384, 7.809], [8.482, 6.636, 10.322], [2.596, 6.66, 11.2], [4.23, 4.804, 11.982], [3.984, 10.367, 11.261], [0.204, 7.961, 6.297], [2.746, 4.469, 9.712], [7.508, 2.002, 10.614], [6.485, 7.204, 11.729], [4.653, 9.051, 11.948], [7.165, 0.015, 17.882], [8.663, 4.085, 8.923], [6.48, 0.804, 10.167], [3.418, 9.838, 9.819], [0.378, 7.256, 9.81], [7.691, 6.102, 11.623], [1.735, 2.078, 9.412], [0.336, 5.726, 12.088], [9.102, 10.183, 6.502], [2.8, 1.732, 5.166], [9.939, 0.973, 8.731], [10.481, 8.067, 23.407], [5.221, 0.135, 20.196], [8.988, 2.148, 17.965], [6.981, 2.819, 23.41], [1.274, 5.955, 17.38], [1.734, 4.113, 23.781], [3.481, 1.344, 22.02], [8.267, 1.205, 15.112], [10.48, 9.319, 21.824], [3.481, 2.818, 23.407], [8.86, 3.989, 17.106], [10.244, 9.34, 19.742], [1.526, 0.186, 20.186], [10.02, 1.618, 14.119], [8.731, 1.674, 23.834], [3.481, 6.595, 22.022], [6.982, 6.594, 22.021], [8.73, 9.362, 23.782], [8.732, 5.482, 22.309], [0.068, 0.03, 18.147], [10.482, 6.597, 22.018], [1.73, 1.672, 23.832], [1.984, 0.03, 16.597], [9.149, 3.245, 13.208], [2.053, 1.801, 17.722], [0.229, 5.755, 19.204], [3.481, 8.068, 23.409], [5.231, 1.672, 23.833], [7.101, 4.481, 18.273], [9.173, 8.862, 16.408], [10.481, 1.345, 22.021], [1.411, 2.255, 13.64], [8.692, 0.22, 20.227], [5.232, 6.922, 23.834], [6.922, 9.564, 19.589], [6.98, 9.318, 21.825], [10.48, 4.069, 21.827], [7.288, 3.816, 15.812], [8.844, 0.331, 16.82], [0.552, 1.961, 19.031], [6.982, 8.067, 23.408], [2.001, 5.536, 20.133], [9.161, 6.071, 17.568], [5.227, 4.113, 23.782], [8.728, 4.114, 23.784], [4.023, 4.65, 17.543], [6.981, 1.345, 22.022], [10.479, 6.682, 14.788], [8.734, 6.922, 23.834], [5.231, 0.232, 22.309], [0.672, 7.798, 18.944], [5.07, 5.423, 20.188], [3.481, 4.068, 21.824], [3.634, 4.215, 19.604], [7.412, 6.486, 18.835], [1.73, 0.232, 22.306], [8.534, 8.25, 19.332], [5.231, 5.482, 22.309], [5.23, 9.362, 23.782], [8.73, 0.233, 22.308], [6.981, 4.067, 21.826], [5.967, 7.866, 19.288], [3.435, 0.994, 19.481], [1.729, 9.363, 23.78], [4.674, 2.545, 19.236], [8.839, 5.632, 20.13], [3.481, 9.317, 21.824], [10.481, 2.818, 23.41], [0.158, 7.438, 16.63], [1.73, 5.483, 22.309], [1.73, 6.922, 23.834], [2.153, 2.682, 20.005], [6.779, 2.702, 13.741], [1.947, 3.959, 16.284], [2.616, 5.109, 14.149], [1.684, 8.62, 16.028], [3.042, 0.647, 14.998], [5.201, 4.793, 14.513], [7.612, 7.816, 14.909], [0.268, 0.904, 15.825], [2.367, 7.526, 13.987], [3.54, 7.803, 19.585], [7.028, 2.523, 19.732], [9.905, 5.034, 13.746], [5.756, 4.864, 16.582], [10.11, 3.956, 15.498], [3.972, 2.733, 13.603], [8.263, 6.097, 13.152], [3.287, 10.03, 18.11], [0.141, 3.871, 18.458]]}, "structure_after_r2SCAN": {"cell_angstrom": [10.5, 10.5, 29.0], "elements": "O O Si O O O O O O O Si O O O Si Si O O Si Si O O Si Si O O Si O Si Si O Si Si Si Si Si O Si Si O Si O Si O O O O O Si O O O O O O Si O O O O O O O Si O O Si O O O O O Hf O O Hf O O O O O Hf Hf Hf O Hf O O O O Hf O O O Hf O O Hf Hf O O O O O O O Hf O O O Hf Hf Hf O O O O O O O O Hf O O O Hf Hf Hf O Hf O Hf O O Hf O O O O Hf Hf Hf O O Sr Sr O O O O Sr O Sr Sr Sr Sn Sn O O O O O", "tags": "010111010010110100001001011111000111000000000101000011110111110111111000211212212211112222212211112211211212211121122121221121121222211211221221111111111111111111", "positions_angstrom": [[8.918, 8.432, 8.345], [3.058, 0.503, 12.296], [9.775, 1.052, 7.111], [6.846, 9.735, 10.493], [9.349, 9.012, 10.924], [5.162, 1.023, 10.989], [4.837, 8.443, 7.943], [1.06, 8.386, 12.066], [6.283, 1.078, 8.559], [0.777, 1.049, 6.524], [6.389, 8.855, 11.87], [5.702, 6.305, 5.514], [0.724, 0.305, 10.852], [4.807, 6.374, 9.854], [7.134, 6.383, 6.387], [3.021, 1.589, 13.53], [3.78, 4.45, 5.26], [2.109, 9.531, 5.399], [1.842, 8.138, 6.24], [5.511, 2.351, 7.913], [7.023, 9.413, 13.186], [2.535, 3.349, 7.213], [4.111, 5.93, 5.91], [8.488, 3.364, 10.388], [6.579, 3.515, 7.69], [10.129, 10.42, 13.126], [0.33, 1.556, 9.939], [6.815, 6.778, 16.697], [10.548, 9.679, 11.794], [9.407, 7.871, 9.769], [4.159, 5.885, 7.534], [8.142, 3.76, 7.412], [2.794, 3.078, 8.782], [4.156, 4.436, 13.45], [3.652, 5.494, 10.598], [1.086, 6.941, 11.204], [8.94, 2.442, 6.812], [2.239, 0.499, 6.097], [9.228, 8.556, 6.754], [8.087, 7.658, 5.985], [5.133, 6.892, 8.377], [8.111, 5.044, 6.387], [3.501, 2.99, 5.949], [4.367, 2.756, 8.982], [4.866, 2.257, 6.439], [9.997, 2.76, 10.635], [2.849, 6.98, 5.591], [7.649, 4.486, 11.268], [3.508, 9.333, 8.272], [3.264, 0.193, 7.378], [6.653, 6.576, 7.929], [2.259, 8.384, 7.809], [8.539, 6.628, 10.274], [2.678, 6.677, 11.162], [4.388, 4.804, 11.864], [4.057, 10.346, 11.229], [0.204, 7.961, 6.297], [2.755, 4.481, 9.688], [7.557, 2.002, 10.602], [6.564, 7.219, 11.707], [4.73, 9.03, 11.91], [7.488, 0.174, 17.723], [8.663, 4.085, 8.923], [6.539, 0.798, 10.15], [3.442, 9.822, 9.812], [0.441, 7.301, 9.76], [7.768, 6.117, 11.597], [1.75, 2.063, 9.384], [0.422, 5.705, 11.954], [9.102, 10.183, 6.502], [2.8, 1.732, 5.166], [9.939, 0.973, 8.731], [10.906, 8.227, 23.186], [5.635, 0.315, 19.981], [9.341, 2.272, 17.829], [7.406, 2.979, 23.189], [1.601, 6.049, 17.162], [2.159, 4.272, 23.561], [3.906, 1.504, 21.799], [8.521, 1.295, 15.021], [10.904, 9.478, 21.603], [3.906, 2.977, 23.187], [9.213, 4.105, 16.975], [10.62, 9.454, 19.546], [1.929, 0.323, 19.979], [10.247, 1.735, 14.01], [9.156, 1.833, 23.613], [3.906, 6.754, 21.801], [7.407, 6.754, 21.801], [9.155, 9.522, 23.561], [9.156, 5.641, 22.088], [0.461, 0.156, 17.966], [10.907, 6.756, 21.797], [2.155, 1.831, 23.611], [2.257, 0.114, 16.482], [9.297, 3.319, 13.103], [2.412, 1.898, 17.57], [0.611, 5.87, 19.02], [3.906, 8.228, 23.188], [5.656, 1.831, 23.612], [7.449, 4.579, 18.079], [9.496, 8.991, 16.311], [10.906, 1.505, 21.8], [1.62, 2.348, 13.46], [9.119, 0.368, 20.003], [5.657, 7.081, 23.613], [7.305, 9.683, 19.407], [7.405, 9.477, 21.604], [10.905, 4.228, 21.606], [7.655, 4.003, 15.614], [9.186, 0.457, 16.704], [0.926, 2.092, 18.907], [7.408, 8.226, 23.188], [2.412, 5.702, 19.905], [9.489, 6.177, 17.41], [5.652, 4.272, 23.562], [9.153, 4.274, 23.563], [4.363, 4.804, 17.343], [7.406, 1.504, 21.801], [10.68, 6.763, 14.629], [9.158, 7.081, 23.613], [5.656, 0.391, 22.088], [1.005, 7.909, 18.712], [5.51, 5.567, 19.948], [3.906, 4.228, 21.603], [4.034, 4.369, 19.407], [7.735, 6.589, 18.701], [2.155, 0.392, 22.086], [8.892, 8.359, 19.193], [5.656, 5.642, 22.089], [5.655, 9.522, 23.561], [9.155, 0.393, 22.088], [7.406, 4.226, 21.605], [6.32, 8.024, 19.076], [3.822, 1.136, 19.253], [2.154, 9.522, 23.559], [5.04, 2.695, 18.974], [9.221, 5.74, 19.933], [3.906, 9.476, 21.604], [10.906, 2.978, 23.189], [0.466, 7.534, 16.459], [2.155, 5.642, 22.089], [2.155, 7.081, 23.613], [2.549, 2.834, 19.814], [6.972, 2.697, 13.71], [2.264, 4.017, 16.149], [2.871, 5.173, 14.037], [1.963, 8.725, 15.83], [3.291, 0.772, 14.896], [5.461, 4.786, 14.37], [7.921, 7.98, 14.813], [0.57, 1.066, 15.681], [2.687, 7.603, 13.84], [3.908, 7.941, 19.359], [7.376, 2.606, 19.518], [10.06, 5.1, 13.656], [6.102, 4.972, 16.409], [10.419, 3.98, 15.33], [4.189, 2.763, 13.454], [8.412, 6.164, 13.086], [3.641, 10.127, 17.922], [0.51, 3.986, 18.287]]}, "run_times": ["melt and quench of 2 cells with the learned potential PET-MAD, 64 runs (162 atoms): 2,131 to 4,715 s each on 4 vCPUs (AMD EPYC, Intel Xeon).", "r²SCAN relaxation, 127 runs (162 atoms): 116 to 2,075 s each on 16 vCPUs (AMD EPYC, Intel Xeon).", "HSE06 single point, 3 runs (162 atoms): 518 to 958 s each on 16 vCPUs (AMD EPYC)."]}